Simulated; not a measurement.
{"formula": "CdI2", "space_group": "R-3m", "property": "relaxed structure and formation energy", "method": {"name": "r²SCAN+rVV10", "program": "our DFT code", "known_error": "On layered crystals in our tests, it missed measured formation enthalpies by 0.08 eV per atom and volumes by 1.9% on average. Its competing phases and elements may have used any of our builds. Put on one zero, their energies agreed within 0.13 meV per atom in nine of ten, but about one magnetic run in fifty ended in another state."}, "notes": ["A learned potential took the relaxation's first steps, and DFT finished it. No distortion of lower symmetry was looked for, except any that an order of spins or orbitals brings, so the crystal may be unstable against one.", "The values with spin–orbit coupling rest on a further run, with no atom moved. All the others leave it out. In our tests on six compounds, our DFT code and VASP differed by 0.01 eV per atom on average in the coupling's effect on the formation energy.", "The hull is built from a list of measured and predicted phases of these elements, in the same method. Most of those were relaxed by a learned potential and then loosely by DFT, which in a few left the potential's cell as it was.", "A label such as Cd1 counts that element's sites, in the structure's order.", "The formation energy is relative to hcp Cd and solid I₂.", "The gap of a halide in r²SCAN+rVV10 is typically 25 to 35% too narrow, by our tests.", "With spin–orbit coupling a gap in r²SCAN+rVV10 is usually too narrow, so it needn't be nearer the real one than the gap without."], "structure": {"cell": {"a": 4.246, "c": 62.05}, "sites": [["Cd", "3a", 0, 0, 0], ["Cd", "6c", 0, 0, 0.4444], ["I", "6c", 0, 0, 0.1388], ["I", "6c", 0, 0, 0.2499], ["I", "6c", 0, 0, 0.3611]], "relaxed_in": "r²SCAN+rVV10", "before_relaxation": {"source": "a calculated one from the Materials Project", "space_group": "R-3m", "cell": {"a": 4.332, "c": 66.086}, "sites": [["Cd", "3a", 0, 0, 0], ["Cd", "6c", 0, 0, 0.4445], ["I", "6c", 0, 0, 0.1373], ["I", "6c", 0, 0, 0.2484], ["I", "6c", 0, 0, 0.3595]]}}, "values": {"formation_energy_eV_per_atom": -0.71, "energy_above_hull_meV_per_atom": 0, "cohesive_energy_eV_per_atom": 2.12, "band_gap_eV": 2.72, "gap_is_direct": false, "least_direct_gap_eV": 2.87, "density_g_per_cm3": 5.65, "volume_Å3_per_atom": 35.88, "magnetic_order": "none", "formation_energy_with_spin_orbit_eV_per_atom": -0.696, "band_gap_with_spin_orbit_eV": 2.41, "least_direct_gap_with_spin_orbit_eV": 2.69, "dimensions_of_bonding": 2, "is_polar": false, "nearest_neighbours_Å": {"Cd–I": 2.99}, "neighbours": {"Cd1": "6 I at 2.99 Å [CdI₆ octahedron]", "Cd2": "6 I at 2.99 Å [CdI₆ octahedron]", "I1": "3 Cd at 2.99 Å", "I2": "3 Cd at 2.99 Å", "I3": "3 Cd at 2.99 Å"}, "lowest_mixture_of_other_formulas": [{"formula": "Cd13I28", "space_group": "P3m1", "share_of_atoms": 0.911, "formation_energy_eV_per_atom": -0.645, "structure_is_from": "the Materials Project"}, {"formula": "CdI", "space_group": "P-3m1", "share_of_atoms": 0.089, "formation_energy_eV_per_atom": -0.476, "structure_is_from": "Alexandria"}], "energy_above_that_mixture_meV_per_atom": -80}, "measured": ["Measured on CdI2 (phase not stated): band gap 3.5 eV.", "Measured on CdI2 (phase not stated): band gap 3.1 eV (bulk).", "Measured on CdI2 (CdI2 type, P-3m1): cohesive energy 126 kcal/mol.", "Measured on CdI2 (phase not stated): cohesive energy 126.4 kcal/mol (298 K).", "Measured on CdI2 (α, hexagonal): density 5.67 g/cm³ (303 K).", "Measured on CdI2 (α): density 5.67 g/cm³.", "Measured on CdI2 (CdI2 type, P-3m1): formation enthalpy -203 kJ/mol.", "Measured on CdI2 (phase not stated): formation enthalpy -0.694 eV/atom (298 K).", "Measured on CdI2 (phase not stated): formation enthalpy -0.6996 eV/atom (298 K).", "Measured on CdI2 (P63mc): smallest direct gap 3.8 eV (at an unstated temperature, by optical reflectivity, on a single crystal).", "Measured on CdI2 (P3m1): volume 35.47 Å³/atom (diffraction)."], "notes_on_the_results": {"notes": ["Through its 6 I, each Cd shares edges with 6 Cd.", "The strongest bonds, judged by their lengths, form layers, and the shortest contact between those is I–I at 4.24 Å.", "Another structure of this formula, one from the Materials Project in space group P6_3mc, is level with the crystal, and has nearly the same volume.", "No moments survive from a start with parallel spins.", "The band gap is indirect, from a point near k = (0, 0.12, 1.09) to a point near k = (0, 0.48, 0.29). The least direct gap lies at a point near k = (0, 0.48, 0.67). Here k is in the reciprocal axes of the conventional cell."]}, "run_times": {"relaxation_and_ground_state": ["The learned potential PET-MAD, first guess at the structure, which DFT may not use (9 atoms): 13 s on 4 vCPUs (AMD EPYC).", "Our DFT code, r²SCAN+rVV10 single point, 2 runs (9 atoms): 7 s (25 k-points) and 13 s (49 k-points, spin-polarised) on 4 vCPUs (AMD EPYC).", "Our DFT code, r²SCAN+rVV10 relaxation (9 atoms, 49 k-points, 6 steps): 20 s on 4 vCPUs (AMD EPYC).", "Our DFT code, r²SCAN+rVV10 relaxation (9 atoms, 169 k-points, 2 steps): 8 s on 16 vCPUs (AMD EPYC).", "Our DFT code, r²SCAN+rVV10 single point with band energies, 2 runs (9 atoms, 49 k-points): 15 s (bands at 25 k-points) and 19 s (bands at 37 k-points) on 4 vCPUs (AMD EPYC).", "Our DFT code, r²SCAN+rVV10 single point with band energies (9 atoms, 49 k-points, bands at 48 k-points): 7 s on 16 vCPUs (AMD EPYC).", "Our DFT code, r²SCAN+rVV10+SOC single point with band energies, 2 runs (9 atoms, 25 k-points): 10 s (bands at 11 k-points) and 11 s (with a search for the band edges over many further k-points) on 16 vCPUs (AMD EPYC).", "Together these used 15 vCPU-minutes."]}}